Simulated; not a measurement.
{"formula": "Sr6ScAl(BO3)6", "space_group": "R-3", "property": "orbital make-up of the electronic states", "method": {"name": "r²SCAN, with Löwdin's projections of the states", "program": "our DFT code", "known_error": "In our tests on 61 crystals, our DFT code and VASP agreed within 0.05 eV on a centre and 1 point on a share nine times in ten, but another choice of orbitals often changes a share by 10 to 60% of itself, and typically moves a centre by 0.1 eV, or by 0.3 for an early metal's d and 0.7 for a metal's p."}, "notes": ["Our DFT code projects the states on free atoms' orbitals, made orthogonal by Löwdin's method, and our own script averages over energy, so counts and shares are approximate.", "A shell's centre is the mean energy of the middle 80% of its filled states, over all its element's atoms, and its marks are the means around their 10% and 90% points. Its count includes its share of the bonds, so a formally empty shell has one too.", "What a shell has below the lowest energy that is counted, as in the 2s bands of N, O and F, is left out, so its count can be short.", "Energies are from the valence-band top, and states are counted down to −12 eV. A shell may have gaps between its marks, so its centre is a mean and needn't be a level. Weight in a distant band can pull a mark far out, and the centre too.", "The shares of the highest filled and the lowest empty state are means over any states that are degenerate with them. Those within 0.3 eV can differ, since a flatter band nearby can outweigh that state.", "The rest of the states lies in shells that aren't named, such as most elements' outer s, or in no orbital, as between the atoms. Most metals' empty p shells aren't projected on, so their neighbours' counts and shares take in part of that weight.", "The empty d shell of Sr is projected on for the shares, and not for the counts.", "The d shells of Sr and Sc are wide enough to take in part of the neighbours' states, so their weight in the filled states can be too high.", "The remaining notes are on the crystal's structure and ground state.", "The gap in r²SCAN is typically 20 to 30% too narrow, by our tests."], "structure": {"cell": {"a": 12.04, "c": 9.003}, "sites": [["Sr", "18f", 0.0402, 0.4727, 0.3049], ["Sc", "3a", 0, 0, 0], ["Al", "3b", 0, 0, 0.5], ["B", "18f", 0.0559, 0.1864, 0.2388], ["O", "18f", 0.0105, 0.2641, 0.1915], ["O", "18f", 0.028, 0.8755, 0.1428], ["O", "18f", 0.044, 0.1502, 0.3862]], "relaxed_in": "r²SCAN", "starting_structure": "a calculated one from the Materials Cloud three-dimensional crystals database, as copied in the data set Massive Atomic Diversity"}, "values": {"filled_shells": {"Sc 3d": {"electrons_per_atom": 1.1, "centre_eV": -2.95, "lower_mark_eV": -5.2, "upper_mark_eV": -0.9}, "Al 3p": {"electrons_per_atom": 0.7, "centre_eV": -4.92, "lower_mark_eV": -6.3, "upper_mark_eV": -1.7}, "B 2p": {"electrons_per_atom": 1.0, "centre_eV": -4.09, "lower_mark_eV": -5.0, "upper_mark_eV": -2.8}, "O 2p": {"electrons_per_atom": 5.1, "centre_eV": -2.35, "lower_mark_eV": -5.2, "upper_mark_eV": -0.4}}, "shares_within_0.3_eV_of_the_valence_band_top_percent": {"O 2p": 95, "Sr 4d": 3, "Sc 3d": 1, "the rest": 2}, "shares_within_0.3_eV_of_the_conduction_band_bottom_percent": {"Sc 3d": 88, "O 2p": 8, "Sr 4d": 2, "B 2p": 1, "the rest": 2}, "shares_of_the_highest_filled_state_percent": {"O 2p": 96, "Sr 4d": 2, "the rest": 2}, "shares_of_the_lowest_empty_state_percent": {"Sc 3d": 87, "O 2p": 7, "Sr 4d": 3, "B 2p": 2, "the rest": 2}}, "ground_state": {"method": "r²SCAN", "program": "our DFT code", "energy_above_hull_meV_per_atom": 0, "magnetic_order": "none"}, "run_times": {"this_property": ["Our DFT code, r²SCAN single point with density of states, 2 runs (32 atoms, 4×4×4 k-mesh, 8×8×8 k-mesh for the density of states): 27 to 33 s each on 16 vCPUs (AMD EPYC).", "Of these, the runs added for the analysis of the shells used 8.8 vCPU-minutes.", "Of these, the runs added for the analysis of the band edges used 7.2 vCPU-minutes."]}}